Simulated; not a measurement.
{"material": "amorphous Sn₅₈In₄₂ oxide", "nominal_atomic_percent": {"In": 15.05, "O": 64.16, "Sn": 20.79}, "how_its_cells_were_made": "The learned potential PET-MAD-S 1.6 cooled 6 melts of about 101 atoms (starting temperature 3300 to 4000 K) at 73 to 250 K/ps, with its pressure corrected to DFT's, to 45% of their starting temperature, and then to 300 K in a few ps. VASP, in r²SCAN+rVV10 without spin, then relaxed each glass's atoms and volume at 0 K. Springs kept the hot anions from pairing. So fast a quench leaves more disorder than a real glass has, and the composition may really crystallise or unmix.", "cell": "Number 6 of 6. One cell's values scatter about the glass's.", "atoms_in_the_cell": {"In": 16, "O": 66, "Sn": 21}, "structure": {"method": "A learned potential's quench, last relaxed in r²SCAN+rVV10 by our DFT code.", "cubic_cell_side_angstrom": 10.972, "positions_angstrom": {"In": [[1.97, 9.26, 1.9], [10.0, 9.08, 8.07], [7.24, 7.47, 8.71], [8.3, 4.19, 3.8], [6.93, 9.57, 5.88], [4.56, 10.88, 10.51], [2.05, 8.77, 9.52], [4.38, 5.65, 9.54], [2.73, 2.12, 2.12], [8.8, 4.05, 8.95], [7.76, 5.5, 0.78], [3.15, 4.07, 4.6], [7.42, 0.75, 8.29], [8.25, 9.6, 0.27], [1.79, 3.62, 9.34], [6.52, 2.12, 5.5]], "O": [[7.81, 9.77, 2.4], [8.0, 0.41, 6.13], [8.97, 4.09, 1.91], [9.74, 5.22, 10.6], [8.04, 5.68, 7.92], [10.87, 3.77, 8.37], [8.84, 10.51, 9.25], [6.36, 6.65, 10.47], [4.16, 6.3, 4.96], [4.94, 1.11, 6.57], [4.18, 7.87, 9.46], [6.52, 7.99, 4.63], [6.85, 2.7, 7.49], [8.76, 7.52, 1.22], [1.25, 1.6, 9.63], [8.96, 2.01, 9.03], [7.4, 5.27, 5.4], [0.41, 1.72, 6.6], [1.69, 4.22, 0.45], [5.6, 8.13, 2.3], [0.46, 8.64, 3.23], [1.8, 4.61, 6.2], [7.13, 3.95, 10.5], [6.19, 9.5, 10.77], [7.14, 5.84, 2.73], [0.99, 8.31, 0.27], [10.06, 10.63, 0.68], [2.89, 2.47, 7.81], [4.31, 3.51, 9.96], [9.29, 2.83, 5.53], [4.38, 1.46, 0.97], [4.67, 9.35, 5.72], [9.23, 7.46, 4.28], [5.07, 4.77, 7.87], [3.69, 4.0, 2.49], [2.37, 5.56, 8.81], [3.49, 9.37, 0.47], [10.52, 5.81, 6.99], [5.92, 0.15, 4.21], [1.67, 5.29, 3.59], [7.11, 1.22, 0.88], [3.21, 1.88, 4.17], [5.69, 7.27, 7.27], [2.59, 8.15, 7.44], [0.24, 6.1, 1.67], [9.12, 1.02, 3.4], [10.32, 2.19, 0.54], [1.66, 0.36, 1.59], [3.92, 6.21, 0.5], [6.92, 2.61, 3.56], [6.32, 9.75, 7.94], [0.39, 7.52, 8.8], [4.98, 3.72, 5.58], [10.09, 5.09, 4.63], [0.57, 10.34, 8.81], [10.44, 9.97, 6.16], [5.67, 1.34, 9.41], [0.68, 2.76, 2.67], [0.44, 0.29, 4.09], [2.98, 7.44, 2.62], [3.37, 10.44, 8.75], [3.06, 9.7, 3.84], [8.98, 8.07, 9.76], [1.01, 7.52, 5.49], [8.4, 8.21, 6.93], [2.31, 10.68, 6.18]], "Sn": [[10.33, 0.88, 9.98], [4.85, 2.75, 7.94], [7.23, 0.72, 2.77], [8.89, 6.42, 6.08], [1.81, 0.75, 7.84], [5.6, 5.58, 6.14], [1.45, 6.47, 7.26], [3.94, 0.25, 5.02], [4.99, 7.96, 0.42], [4.45, 8.89, 7.68], [9.92, 0.87, 5.39], [2.6, 5.57, 1.83], [0.17, 6.66, 3.75], [10.92, 3.79, 6.35], [10.78, 0.93, 2.19], [1.08, 9.52, 4.98], [10.8, 4.01, 1.26], [7.65, 7.78, 2.97], [10.43, 7.11, 10.86], [5.81, 2.59, 0.09], [4.42, 8.02, 3.97]]}}, "density": {"method": "The volume that VASP's r²SCAN+rVV10 gave after the learned potential's quench.", "known_error": "It was 4% from the measured density (root mean square) in 45 oxide glasses and dense films.", "g_per_cm3": 6.77}, "thermal_conductivity": {"method": "Calculated by the harmonic theory of Allen and Feldman, in r²SCAN+rVV10 without spin, by our plane-wave PAW DFT code. That relaxed the cell's atoms again at its volume, to 0.003 eV/Å, and found its force constants by perturbation theory, at 500 eV and Γ. They were interpolated to 4×4×4 wavevectors, with the long-ranged forces of the Born charges. A mode's diffusivity sums its couplings to the others by the heat flux, and we gave that sum's delta function a Gaussian's standard deviation of 1 meV, which is four spacings of the lower half of the modes. The modes have Bose–Einstein statistics, and the structure is frozen at every temperature. Anharmonicity, the long free paths of sound waves, any electrons' heat and a film's interfaces are left out.", "known_error": "It usually reads low, and it failed its check on films. For about 55 bulk oxide glasses at room temperature, it gave a median 0.8 of the measured value, and 0.65 to 1.1 for eight in ten. About a quarter of those were measured as diffusivities, which we multiplied by our own heat capacities. For 19 oxide and nitride films the median was 0.8 too, but that range was 0.5 to 1.6, and it predicted the changes between one laboratory's films no better than assuming none. In–Zn and In–Ga–Zn oxides read 0.45 to 0.75, and no oxide of Hf or Zr could be checked. Other temperatures are nearly unchecked, and the cold values can be much lower still, as Si₃N₄'s was at 100 K.", "at_300_k_w_per_m_k": 0.839, "along_x_y_and_z_at_300_k_w_per_m_k": [0.788, 0.895, 0.833], "by_temperature_w_per_m_k": {"100 K": 0.448, "150 K": 0.601, "200 K": 0.709, "250 K": 0.786, "300 K": 0.839, "400 K": 0.904, "500 K": 0.939, "600 K": 0.96}}, "dielectric_response": {"method": "Perturbation theory in r²SCAN+rVV10 by our DFT code, on a shifted 2×2×2 mesh, with the ions' part from the harmonic modes at Γ. One soft mode can dominate that part in a cell.", "known_error": "These weren't themselves checked against measurements. In 356 oxide cells both constants were a median 2% above those of a method in VASP, whose static constant erred by about 25% against measured oxides. That one was 1.6 to 1.8 times too high for five of nine films with much La or Zr, and only 0.4 to 0.6 of the four highest measured constants, those of Nb₂O₅, SrTa₂O₆, LaLuO₃ and a bismuth borate.", "electronic_dielectric_constant": 4.42, "static_dielectric_constant": 14.5, "mean_born_charges_e": {"In": 3.37, "O": -2.12, "Sn": 4.08}}, "notes_on_the_results": {"remarks": ["2 of the 6 melts showed Bragg peaks at first, and ended amorphous only when cooled again, faster."]}, "run_times": ["r²SCAN+rVV10 relaxation, perturbation theory with a field and Allen–Feldman sums in our DFT code (103 atoms): 710 s on 16 vCPUs (AMD EPYC)."]}